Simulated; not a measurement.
{"material": "amorphous SiO₂/largely crystalline HfO₂ with an oxide layer of 50% Ce and 50% Mg", "family": "dipole layers between amorphous silica and largely crystalline hafnia", "design": {"dopant": "Ce", "codopant": "Mg", "share": 50}, "added_cations_1e14_per_cm2": {"Ce": 3.63, "Mg": 3.63}, "method": "Learned potentials made this structure. NEP89 quenched the two films, and PET-MAD relaxed them, and then, with every mass set to 25 u, melted the middle of the stack at 5000 K, held it at 3200 K for 4.5 ps, cooled it to 1400 K in 9 ps and then to 100 K, and relaxed it. r²SCAN at 500 eV (PAW, Γ point, dipole correction) then relaxed it for up to 12 steps, towards 0.12 eV/Å. Atoms tagged 0 stayed where the potentials put them, and those tagged 2 moved as one body. The undoped stacks' and crystalline oxides' values were calculated beforehand in the DFT code, with the same PAW files. A threshold shift is the vacuum step of a blank, which is the same stack with a layer of HfO₂, less this stack's.", "check_against_measurements": "This method missed its check: for six elements, differences between mean shifts were 0.32 V off, where 0.25 was allowed and predicting no change gives 0.44. That supports a large change's direction, and not its size. The other quantities are unchecked. No measured shift was compared for Ce.", "limits": "There is no silicon channel, gate metal or fixed charge, and the layer was put at the interface by hand. The potentials have no explicit long-range electrostatics. PET-MAD's energies favour large dipoles more than r²SCAN's do, so it probably exaggerates differences between layers. The slab's free faces can set its gap. The melt's height is fixed by an assumed volume for each oxide, which the added thickness mostly repeats.", "note": "This is one small glass. Its step scatters from glass to glass by 0.6 to 1.2 V, depending on the layer, so only the mean of many is a prediction. A state's shares are as the DFT code divides it among the atoms, and another division would give other shares.", "zero_of_the_shifts": "The blank only adds HfO₂ to HfO₂, which should shift nothing, yet its vacuum step lies 0.26 ± 0.05 V from that of the stack with no layer, for an unknown cause. So the zero of these shifts is unsure by about that much, and those from the blank were mostly more negative than the measured ones.", "threshold_shift_of_all_cells_V": {"mean": -0.422, "standard_error": 0.064, "cells": 125, "mean_from_the_stack_with_no_layer": -0.147}, "r2SCAN": {"vacuum_step_hafnia_less_silica_eV": -0.005, "slab_gap_eV": 0.827, "highest_filled_state_shares": {"O": 0.95, "Si": 0.0, "Hf": 0.05, "Mg": 0.0, "Ce": 0.0}, "lowest_empty_state_shares": {"O": 0.04, "Si": 0.0, "Hf": 0.0, "Mg": 0.0, "Ce": 0.96}, "threshold_shift_V": -1.998, "largest_force_left_eV_per_angstrom": 0.05, "dopants": {"Ce": {"effective_coordination_number": 5.45, "oxygen_bond_angstrom": 2.27, "share_of_its_oxygens_on_Si": 0.5, "share_of_its_oxygens_on_Hf": 0.55}, "Mg": {"effective_coordination_number": 4.56, "oxygen_bond_angstrom": 2.053, "share_of_its_oxygens_on_Si": 0.47, "share_of_its_oxygens_on_Hf": 0.53}}, "Si_O_Si_bridges": 41, "oxygens_on_one_Si": 14, "O_O_bonds": 0}, "structure_from_the_learned_potentials": {"cell_angstrom": [10.5, 10.5, 29.0], "elements": "O O Si O Si Si Si O O O O Si O O O O O O O Si O Si O Si O Si Si O O Si O Si O O O O O Si O O Si O Si Si O O Si O O O O Si Si O O O Si O Si O O O O O O O O Si O Si Si O Hf O O Hf O Hf O O Hf O Hf O O O O O Hf Hf O O Hf O O O O Hf O O Hf O O O O O O O Hf Hf O O O O Hf O Hf O Hf Hf O O Hf Hf Hf O O Hf O O Hf O Hf O O O O Hf O Hf O O O O O O Mg O Mg O O O O O O Mg Ce O O O Ce Ce Ce Mg", "tags": "01110001101101101001010101101101101111000100010111111011000110001001110122111111122221211221121121211211112212212122222112221121222221112211212111111111111111111111", "positions_angstrom": [[1.367, 3.552, 9.069], [1.933, 5.72, 10.622], [6.818, 4.966, 9.63], [6.09, 3.17, 15.217], [2.68, 0.043, 7.274], [1.785, 3.06, 7.573], [7.221, 2.867, 5.958], [5.066, 0.162, 13.257], [9.106, 9.31, 11.123], [1.906, 1.447, 7.506], [7.006, 0.541, 11.294], [6.302, 1.013, 12.669], [5.672, 4.278, 8.661], [1.464, 8.195, 16.279], [3.816, 3.608, 13.803], [3.459, 10.0, 8.62], [0.88, 9.704, 14.099], [0.466, 3.497, 6.648], [2.461, 7.602, 8.6], [1.801, 9.56, 15.471], [6.526, 1.433, 5.557], [2.401, 7.032, 11.467], [8.234, 2.994, 7.31], [7.543, 9.648, 10.638], [9.153, 5.465, 6.58], [6.13, 4.387, 16.382], [4.867, 9.685, 14.575], [6.089, 9.77, 6.791], [7.505, 0.987, 13.794], [5.437, 3.628, 13.722], [8.081, 5.749, 8.898], [0.214, 9.22, 10.921], [10.277, 4.138, 11.026], [5.876, 3.805, 6.171], [8.908, 2.122, 15.456], [0.884, 7.842, 11.634], [7.66, 4.025, 10.678], [1.334, 4.189, 10.585], [10.291, 7.312, 7.893], [7.688, 7.738, 7.368], [4.943, 3.433, 7.482], [3.299, 9.296, 14.796], [8.811, 6.591, 7.701], [9.366, 3.856, 6.428], [3.839, 0.305, 6.126], [3.538, 8.073, 10.735], [5.399, 0.698, 6.523], [2.162, 3.391, 11.728], [10.11, 1.304, 13.185], [1.122, 6.553, 14.368], [3.302, 6.693, 12.75], [8.846, 4.366, 11.736], [8.831, 1.974, 13.863], [5.242, 8.067, 8.581], [5.892, 5.923, 10.541], [8.587, 3.383, 13.066], [3.756, 8.474, 9.152], [8.5, 3.417, 5.038], [6.584, 8.789, 7.958], [6.661, 8.47, 11.241], [2.319, 1.35, 13.315], [1.533, 9.385, 6.978], [3.312, 3.668, 7.271], [7.314, 9.8, 9.007], [5.831, 2.549, 12.578], [0.505, 9.265, 9.37], [5.182, 1.82, 7.713], [0.987, 0.471, 13.096], [10.159, 1.388, 18.098], [2.389, 2.994, 13.303], [1.046, 8.33, 8.156], [1.013, 10.432, 11.576], [8.437, 9.602, 22.427], [4.939, 0.537, 23.954], [6.683, 6.463, 18.335], [1.488, 0.118, 18.476], [1.491, 9.373, 20.265], [4.834, 5.403, 18.677], [8.42, 9.362, 20.236], [4.901, 9.393, 20.274], [10.14, 2.67, 19.82], [10.184, 5.47, 22.146], [1.432, 4.35, 22.431], [3.187, 0.214, 22.143], [3.185, 5.461, 22.136], [10.161, 6.592, 18.109], [10.187, 0.219, 22.135], [6.476, 3.885, 17.921], [1.461, 5.346, 18.724], [6.686, 6.937, 23.528], [1.434, 0.536, 23.956], [7.096, 5.57, 15.916], [4.936, 0.079, 18.565], [1.432, 2.978, 23.906], [8.946, 7.281, 14.852], [10.289, 4.01, 18.292], [4.931, 2.979, 23.909], [10.466, 6.619, 16.01], [3.184, 2.935, 21.949], [5.769, 8.381, 14.12], [6.747, 2.686, 19.702], [8.434, 5.789, 23.962], [3.227, 9.349, 18.293], [1.342, 4.067, 20.351], [1.567, 0.357, 16.372], [1.414, 1.562, 19.956], [10.185, 8.192, 21.948], [6.685, 8.191, 21.945], [6.716, 7.838, 19.89], [10.186, 6.94, 23.534], [4.936, 5.788, 23.951], [4.877, 6.848, 20.118], [10.187, 2.943, 21.948], [8.366, 4.028, 20.195], [3.187, 6.934, 23.524], [3.186, 8.187, 21.94], [10.187, 1.686, 23.529], [6.687, 0.218, 22.138], [6.687, 1.684, 23.533], [3.215, 2.61, 19.85], [8.412, 1.514, 19.959], [8.437, 0.536, 23.955], [1.436, 9.601, 22.427], [3.186, 1.684, 23.534], [10.17, 7.955, 19.823], [5.081, 4.09, 20.248], [8.435, 8.231, 23.901], [3.165, 8.028, 19.81], [4.935, 8.229, 23.898], [8.438, 2.978, 23.903], [4.935, 4.346, 22.43], [6.687, 5.466, 22.139], [8.436, 4.353, 22.433], [3.286, 1.31, 18.27], [6.596, 9.147, 18.351], [8.493, 6.863, 20.125], [1.438, 8.23, 23.9], [4.937, 9.6, 22.427], [5.057, 1.545, 20.008], [8.515, 10.497, 18.484], [1.438, 5.788, 23.957], [3.148, 6.584, 18.249], [6.681, 2.939, 21.952], [1.408, 6.851, 20.079], [9.629, 4.771, 15.632], [10.247, 9.353, 18.369], [8.487, 5.436, 18.761], [5.494, 10.333, 15.916], [7.113, 1.032, 15.985], [8.831, 5.819, 12.458], [4.822, 7.554, 16.343], [1.272, 3.42, 14.364], [1.532, 5.245, 16.627], [8.154, 9.842, 16.5], [3.134, 4.092, 18.569], [10.166, 7.118, 13.194], [3.157, 6.567, 15.667], [4.618, 4.939, 16.545], [6.74, 1.232, 18.027], [6.072, 5.078, 13.419], [6.921, 8.058, 16.299], [0.283, 3.15, 16.265], [5.542, 7.008, 12.28], [8.162, 5.348, 14.337]]}, "structure_after_r2SCAN": {"cell_angstrom": [10.5, 10.5, 29.0], "elements": "O O Si O Si Si Si O O O O Si O O O O O O O Si O Si O Si O Si Si O O Si O Si O O O O O Si O O Si O Si Si O O Si O O O O Si Si O O O Si O Si O O O O O O O O Si O Si Si O Hf O O Hf O Hf O O Hf O Hf O O O O O Hf Hf O O Hf O O O O Hf O O Hf O O O O O O O Hf Hf O O O O Hf O Hf O Hf Hf O O Hf Hf Hf O O Hf O O Hf O Hf O O O O Hf O Hf O O O O O O Mg O Mg O O O O O O Mg Ce O O O Ce Ce Ce Mg", "tags": "01110001101101101001010101101101101111000100010111111011000110001001110122111111122221211221121121211211112212212122222112221121222221112211212111111111111111111111", "positions_angstrom": [[1.367, 3.552, 9.069], [1.859, 5.782, 10.624], [6.789, 5.006, 9.622], [5.981, 3.267, 15.132], [2.68, 0.043, 7.274], [1.785, 3.06, 7.573], [7.221, 2.867, 5.958], [4.999, 0.207, 13.113], [9.09, 9.381, 11.121], [1.906, 1.447, 7.506], [6.974, 0.628, 11.221], [6.231, 1.098, 12.579], [5.672, 4.278, 8.661], [1.378, 8.324, 16.183], [3.715, 3.674, 13.754], [3.459, 10.0, 8.62], [0.74, 9.826, 14.036], [0.466, 3.497, 6.648], [2.461, 7.602, 8.6], [1.698, 9.697, 15.385], [6.526, 1.433, 5.557], [2.333, 7.086, 11.484], [8.234, 2.994, 7.31], [7.526, 9.71, 10.638], [9.153, 5.465, 6.58], [5.993, 4.516, 16.27], [4.758, 9.785, 14.463], [6.089, 9.77, 6.791], [7.417, 1.112, 13.72], [5.326, 3.69, 13.64], [8.081, 5.749, 8.898], [0.198, 9.306, 10.908], [10.211, 4.211, 10.973], [5.876, 3.805, 6.171], [8.833, 2.243, 15.394], [0.857, 7.937, 11.625], [7.597, 4.051, 10.668], [1.275, 4.241, 10.56], [10.291, 7.312, 7.893], [7.688, 7.738, 7.368], [4.943, 3.433, 7.482], [3.183, 9.424, 14.679], [8.811, 6.591, 7.701], [9.366, 3.856, 6.428], [3.839, 0.305, 6.126], [3.505, 8.099, 10.735], [5.399, 0.698, 6.523], [2.103, 3.426, 11.675], [10.004, 1.426, 13.074], [0.97, 6.718, 14.236], [3.239, 6.752, 12.765], [8.787, 4.457, 11.698], [8.748, 2.088, 13.808], [5.242, 8.067, 8.581], [5.869, 6.012, 10.473], [8.515, 3.518, 13.048], [3.756, 8.474, 9.152], [8.5, 3.417, 5.038], [6.584, 8.789, 7.958], [6.656, 8.545, 11.273], [2.212, 1.449, 13.326], [1.533, 9.385, 6.978], [3.312, 3.668, 7.271], [7.314, 9.8, 9.007], [5.722, 2.621, 12.485], [0.505, 9.265, 9.37], [5.182, 1.82, 7.713], [0.882, 0.591, 13.04], [10.09, 1.614, 17.975], [2.281, 3.087, 13.265], [1.046, 8.33, 8.156], [0.974, 10.552, 11.519], [8.349, 9.816, 22.317], [4.851, 0.751, 23.844], [6.628, 6.642, 18.222], [1.415, 0.318, 18.398], [1.412, 9.585, 20.148], [4.74, 5.603, 18.568], [8.322, 9.565, 20.11], [4.811, 9.591, 20.167], [10.054, 2.878, 19.73], [10.096, 5.684, 22.036], [1.344, 4.565, 22.321], [3.099, 0.428, 22.033], [3.097, 5.675, 22.026], [10.053, 6.803, 17.994], [10.099, 0.433, 22.025], [6.319, 4.048, 17.809], [1.38, 5.559, 18.633], [6.599, 7.151, 23.418], [1.347, 0.75, 23.846], [6.954, 5.691, 15.782], [4.846, 0.277, 18.485], [1.344, 3.192, 23.795], [8.807, 7.409, 14.768], [10.221, 4.219, 18.191], [4.844, 3.193, 23.799], [10.367, 6.767, 15.912], [3.096, 3.149, 21.839], [5.592, 8.418, 14.046], [6.655, 2.882, 19.614], [8.346, 6.004, 23.852], [3.146, 9.548, 18.183], [1.253, 4.283, 20.237], [1.488, 0.498, 16.276], [1.325, 1.776, 19.851], [10.097, 8.407, 21.838], [6.598, 8.405, 21.834], [6.636, 8.031, 19.798], [10.098, 7.154, 23.423], [4.848, 6.002, 23.84], [4.799, 7.043, 19.991], [10.099, 3.157, 21.838], [8.274, 4.232, 20.071], [3.099, 7.148, 23.414], [3.098, 8.401, 21.83], [10.099, 1.9, 23.419], [6.6, 0.432, 22.027], [6.599, 1.898, 23.423], [3.133, 2.823, 19.749], [8.333, 1.716, 19.841], [8.349, 0.75, 23.845], [1.348, 9.815, 22.316], [3.098, 1.898, 23.423], [10.082, 8.169, 19.727], [4.984, 4.296, 20.13], [8.347, 8.445, 23.791], [3.081, 8.23, 19.707], [4.847, 8.443, 23.788], [8.35, 3.192, 23.793], [4.847, 4.56, 22.32], [6.599, 5.68, 22.029], [8.348, 4.567, 22.323], [3.2, 1.519, 18.172], [6.489, 9.324, 18.243], [8.417, 7.066, 20.034], [1.35, 8.444, 23.789], [4.849, 9.814, 22.317], [4.97, 1.746, 19.911], [8.437, 10.701, 18.383], [1.35, 6.003, 23.847], [3.054, 6.779, 18.152], [6.593, 3.153, 21.842], [1.311, 7.062, 19.972], [9.527, 4.916, 15.581], [10.17, 9.571, 18.267], [8.421, 5.647, 18.676], [5.405, 10.465, 15.766], [7.0, 1.173, 15.898], [8.73, 5.929, 12.368], [4.718, 7.727, 16.326], [1.14, 3.585, 14.256], [1.45, 5.451, 16.517], [8.056, 9.995, 16.411], [3.038, 4.295, 18.451], [9.993, 7.284, 13.111], [3.063, 6.732, 15.559], [4.488, 5.095, 16.392], [6.65, 1.412, 17.917], [5.944, 5.141, 13.311], [6.818, 8.193, 16.254], [0.193, 3.298, 16.221], [5.483, 7.064, 12.245], [8.097, 5.449, 14.276]]}, "run_times": ["melt and quench of 2 cells with the learned potential PET-MAD, 64 runs (164 atoms): 2,116 to 5,305 s each on 4 vCPUs (AMD EPYC, Intel Xeon).", "r²SCAN relaxation, 128 runs (164 atoms): 418 to 20,547 s each on 16 vCPUs (AMD EPYC, Intel Xeon).", "HSE06 single point, 4 runs (164 atoms): 503 to 865 s each on 16 vCPUs (AMD EPYC, Intel Xeon)."]}